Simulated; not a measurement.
{"formula": "Cs2Na2ZrTe4", "space_group": "C222", "property": "electric field gradients and quadrupole couplings", "method": {"name": "r²SCAN+rVV10", "program": "dft", "known_error": "In our tests on 74 crystals, 83 quadrupole couplings of various elements lay typically 10% from the measured ones, and within 25% four times in five, though small ones can be far off."}, "notes": ["The gradients are for atoms at rest. Vzz is the tensor's principal value of largest size. A coupling is the size of eQVzz/h, for the isotope's tabulated quadrupole moment Q (Stone, IAEA, INDC(NDS)-0833, 2021). A site's number counts its element's sites in the structure's order.", "Spin–orbit coupling is left out, which can move the gradients at and beside Te. In our tests it moved some heavy elements' by next to nothing, and Bi's in Bi₂Se₃ by over half.", "The remaining notes are on the crystal's structure and ground state.", "The gap in r²SCAN+rVV10 is typically 20 to 30% too narrow, by our tests."], "caution": "Some of these results are doubtful; see the notes after them.", "structure": {"cell": {"a": 7.18, "b": 15.061, "c": 7.098}, "sites": [["Cs", "4k", 0.25, 0.25, 0.2661], ["Na", "2a", 0, 0, 0], ["Na", "2c", 0.5, 0, 0.5], ["Zr", "2b", 0, 0.5, 0], ["Te", "8l", 0.2187, 0.3901, 0.7816]], "relaxed_in": "r²SCAN+rVV10", "starting_structure": "a calculated one, made by putting other elements into a structure from the Materials Project or the Crystallography Open Database and relaxing it with the learned potential PET-OMat"}, "values": {"sites": {"Cs": {"Vzz_1e21_V_per_m2": 4.31, "asymmetry": 0.66, "isotope": "133Cs", "quadrupole_coupling_size_MHz": 0.358, "highest_NQR_line_MHz": 0.073}, "Na1": {"Vzz_1e21_V_per_m2": -0.72, "asymmetry": 0.02, "Vzz_axis": "along a", "isotope": "23Na", "quadrupole_coupling_size_MHz": 1.82, "highest_NQR_line_MHz": 0.91}, "Na2": {"Vzz_1e21_V_per_m2": -0.74, "asymmetry": 0.1, "Vzz_axis": "along c", "isotope": "23Na", "quadrupole_coupling_size_MHz": 1.86, "highest_NQR_line_MHz": 0.934}, "Zr": {"Vzz_1e21_V_per_m2": -1.79, "asymmetry": 0.0, "isotope": "91Zr", "quadrupole_coupling_size_MHz": 7.61, "highest_NQR_line_MHz": 2.28}, "Te": {"Vzz_1e21_V_per_m2": -2.96, "asymmetry": 0.87}}}, "ground_state": {"method": "r²SCAN+rVV10", "program": "dft", "energy_above_hull_meV_per_atom": 32, "magnetic_order": "none"}, "notes_on_the_results": {"notes": ["Where the asymmetry is near 1, Vzz's sign and axis say little."]}, "run_times": {"this_property": ["r²SCAN+rVV10 single point with electric field gradients (9 atoms, 120 k-points): 32 s on 4 vCPUs (Intel Xeon)."]}}